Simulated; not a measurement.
{"step": "Cu(Me-amd)* + O* → Cu(CH3NC(CH3)NCH2)* + OH*", "abbreviations": {"Me-amd": "N,N'-dimethylacetamidinate, C4H9N2"}, "face": "Cu(111)", "about": "Part of a network of reactions for the thermal atomic layer deposition of Cu on itself. The slab was cut from the crystal at rev-vdW-DF2's lattice (a = 3.608 Å), and is 6.2 Å thick, with its lowest 50% of atoms held. In rev-vdW-DF2's tests of this slab with Cl, CO and an adatom, a finer k-mesh than the energies' moved an energy of adsorption by up to 0.02 eV (1.4%), a wider cell (where the site was the same) by 0.03 eV (2.2%), and more held layers by 0.04 eV (3.0%), where the percentages are of those energies' mean size.", "method": "Plane-wave PAW DFT in our DFT code. rev-vdW-DF2 made the structures and vibrations, from starts that learned potentials proposed, and r²SCAN+rVV10, optB88-vdW and RPBE are single points on those structures. optB88-vdW is close kin to rev-vdW-DF2, so their agreement shows little, and RPBE has no dispersion, so it binds large fragments too weakly. A star marks what is adsorbed. Each fragment is alone in its cell on a clean face, where a film that grows is crowded and rough. Energies are electronic, with no zero-point energy unless they say so. The slab is Cu64, with its lowest 32 atoms held, in a cell of 0.90 nm² by 25 Å, with a dipole correction. Its k-mesh is 2×2 shifted for structures and 4×4 shifted for energies, which are extrapolated from a Gaussian smearing of 0.2 eV. Each energy had a search for lower electronic states. rev-vdW-DF2's also tested for a magnet, and the other methods have spin only where it found one. Wavenumbers are with the slab held still, so by the reduced mass the stretch of a bond to one of its atoms is too low, by up to about half where that atom is much the lighter. Reactants and products are each at their lowest found, and apart, from runs that aren't among those timed here. For a metal complex that any cycle doses, a whole silane, H2, O2, O3 and N2O, that is only among the forms in which it lands from the gas. Atoms count as bonded within 1.22 times the sum of their covalent radii plus 0.1 Å, and hollows of different stacking aren't told apart.", "search": "The learned potential PET-MAD began 18 scans and 40 guesses with the bonds half made, and refined the lowest, which it also tried at 24 other places. Another learned potential climbed from 32 copies of the lowest tops. DFT tried 4 of the lowest paths, and a lower one may exist. Moves between sites and conformers are taken to be faster than the step. One calculator jumped between all these structures, which is the likely cause of any warning on its trajectory's energy.", "known_errors": ["Against 15 barriers of small molecules on Ru, Rh, Ir and NiAl, derived from measurements (three are those of functionals that match molecular beams, one of them RPBE), the mean absolute error was 0.41 eV (46% of the mean size) in rev-vdW-DF2, 0.50 (55%) in r²SCAN+rVV10, 0.35 (39%) in optB88-vdW and 0.16 (18%) in RPBE. On average rev-vdW-DF2 put the 7 from the gas 0.56 eV (77%) too low, the 5 splittings on the surface 0.29 eV (31%) too low and the 3 recombinations 0.28 eV (22%) too high. In rev-vdW-DF2, 29 differences between them of over 0.2 eV (0.87 on average) were 58% off, and 86% had the right sign. So rev-vdW-DF2 missed our pass mark (0.2 eV and 25%, with differences under 50% off and 85% right in sign). RPBE met it. Trends between faces are barely tested. No measured case had a halogen, a precursor or a large ligand, or was on Mo or a silicide.", "In all 26 whole reactions that were checked against tabulated enthalpies (of metal halides, carbonyls and RuO₄), all four methods put the way from the gaseous precursor to the film too far uphill, by a mean 1.6 to 1.9 eV a molecule (47% to 57% of the mean size). Their spread doesn't show this error, and how it's shared among the steps is unknown.", "A random 162 steps were searched again on PET-MAD alone, about three times as hard and from another seed. In rev-vdW-DF2 its top was over 0.1 eV lower (about 14% of a typical barrier) in 24, and that much higher in 11. Only 10 of the lower ones were converged saddles that lead to the products, and those were at most 0.5 eV lower.", "As a test of the program alone, VASP made r²SCAN+rVV10 single points on the same structures for 1099 steps of smaller fragments without spin. Its barriers differed from our DFT code's by a mean 0.004 eV (0.6% of their mean size), and by at most 0.03."], "outcome": "The top is a saddle that was converged on DFT's forces, with a negative curvature along its mode. DFT relaxations from its two sides gave the structures before and after it. Those could stop at 0.05 eV/Å, so either may be a shelf and no true minimum.", "top_above_the_reactants_eV": {"rev-vdW-DF2": 0.8, "r²SCAN+rVV10": 0.95, "optB88-vdW": 0.82, "RPBE": 0.76, "range": "0.19 eV, 23% of their mean size (0.15 eV without RPBE)"}, "reaction_energy_eV": {"rev-vdW-DF2": 0.03, "r²SCAN+rVV10": -0.05, "optB88-vdW": 0.13, "RPBE": -0.08, "range": "0.21 eV, of values near zero (0.18 eV without RPBE)", "signs": "differ"}, "rates": {"about": "By transition-state theory, at kT/h over the highest in free energy of the top and the two sides, with no tunnelling, diffusion or count of equivalent paths. Where two fragments meet, a constant is per site, and is to be multiplied by both coverages. The adsorbate's atoms vibrate harmonically on a rigid slab, with imaginary modes and those under 50 cm⁻¹ raised to that, which understates the entropy of what is loosely bound.", "°C": [200, 300, 400], "forward": {"rev-vdW-DF2_zero_point_change_to_the_top_eV": -0.18, "rev-vdW-DF2_prefactor_over_the_top_at_300_°C_per_s": "3.7e+12", "log10_rate_constant_per_s": {"rev-vdW-DF2": [5.9, 7.1, 8.0], "r²SCAN+rVV10": [4.2, 5.7, 6.8], "optB88-vdW": [5.6, 6.9, 7.8], "RPBE": [6.3, 7.5, 8.3], "range": [2.1, 1.8, 1.5], "range_without_RPBE": [1.7, 1.4, 1.2]}}, "backward": {"rev-vdW-DF2_zero_point_change_to_the_top_eV": -0.09, "rev-vdW-DF2_prefactor_over_the_top_at_300_°C_per_s": "1.3e+12", "log10_rate_constant_per_s": {"rev-vdW-DF2": [4.9, 6.1, 7.0], "r²SCAN+rVV10": [2.4, 4.0, 5.2], "optB88-vdW": [5.7, 6.8, 7.6], "RPBE": [4.1, 5.5, 6.5], "range": [3.3, 2.8, 2.4], "range_without_RPBE": [3.3, 2.8, 2.4]}}}, "in_rev-vdW-DF2": {"apart": {"Cu(Me-amd)*": "Cu to 4 Cu; N to 1 Cu (×2)", "O*": "O to 3 Cu", "Cu(CH3NC(CH3)NCH2)*": "Cu to 3 Cu; C to 2 Cu; N to 1 Cu", "OH*": "O to 3 Cu"}, "along_the_path": {"before": {"eV_against_the_top_on_the_structures_mesh": -0.84, "parting_C13–H15_Å": 1.1, "forming_H15–O17_Å": 2.85, "bonded": "Cu to 3 Cu; N to 1 Cu; O to 3 Cu"}, "top": {"eV_against_the_top_on_the_structures_mesh": 0.0, "parting_C13–H15_Å": 1.46, "forming_H15–O17_Å": 1.15, "bonded": "Cu to 3 Cu; N to 1 Cu; O to 3 Cu"}, "after": {"eV_against_the_top_on_the_structures_mesh": -0.21, "parting_C13–H15_Å": 2.57, "forming_H15–O17_Å": 0.98, "bonded": "Cu to 3 Cu; N to 1 Cu; O to 3 Cu"}}, "at_the_top": {"bonds_to_the_slab_Å": {"Cu1–Cu(s)": [2.36, 2.37, 2.45], "N6–Cu(s)": [2.04], "O17–Cu(s)": [1.96, 1.97, 2.05]}, "own_bonds_Å": {"C2–N6": 1.47, "N6–C7": 1.34, "C7–C8": 1.51, "Cu1–N12": 1.91, "C7–N12": 1.36, "N12–C13": 1.39, "H15–O17": 1.15}, "bader_charge_e": -0.83, "bader_charges_e": {"Cu1": 0.28, "C2": 0.32, "N6": -1.07, "C7": 0.97, "C8": 0.01, "N12": -1.13, "C13": 0.27, "O17": -1.04}, "work_function_eV": {"clean": 5.02, "with_it": 3.91}, "d_band_centre_of_the_bonded_atoms_when_clean_eV": -2.44, "largest_move_of_a_slab_atom_Å": 0.39, "wavenumbers_cm-1": "1143i 52 67 85 95 114 153 169 170 202 231 248 289 292 324 348 363 398 478 501 533 573 626 800 954 995 998 1036 1062 1099 1121 1176 1186 1262 1343 1347 1371 1400 1418 1432 1433 1447 1463 2862 2932 2941 2966 2981 2993 3070 3077", "structure_Å": "Cu1 0.00 0.00 1.79; C2 -0.12 -4.22 2.88; H3 0.85 -4.54 2.46; H4 -0.02 -4.21 3.98; H5 -0.86 -5.00 2.61; N6 -0.44 -2.90 2.35; C7 -1.32 -2.16 3.04; C8 -2.33 -2.79 3.97; H9 -2.25 -2.40 4.99; H10 -2.24 -3.88 4.00; H11 -3.34 -2.56 3.60; N12 -1.31 -0.81 2.92; C13 -2.33 0.00 3.40; H14 -1.99 0.99 3.73; H15 -3.14 0.47 2.28; H16 -3.09 -0.46 4.05; O17 -3.65 0.82 1.31; Cu(s) -1.21 -0.56 -0.15; Cu(s) 0.12 1.66 0.00; Cu(s) 1.41 -0.53 -0.04; Cu(s) 0.05 -2.70 0.38; Cu(s) -5.06 1.68 0.10; Cu(s) -3.76 -0.65 0.01; Cu(s) -2.40 1.70 0.06"}}, "run_times": ["a search for a fragment's poses with the learned potential PET-MAD (80 atoms): 1,323 s on 16 vCPUs (AMD EPYC).", "a search for a step's saddles with the learned potential PET-MAD (81 atoms): 1,771 s on 16 vCPUs (Intel Xeon).", "rev-vdW-DF2 search for a saddle and its ends in our DFT code, with the learned potential PET-MAD choosing the steps, 2 runs (81 atoms): 613 to 1,630 s each on 16 vCPUs (AMD EPYC, Intel Xeon).", "rev-vdW-DF2 relaxation of a slab in our DFT code (64 atoms): 33 s on 16 vCPUs (AMD EPYC).", "rev-vdW-DF2 single point on a slab in our DFT code, with a search for lower electronic states, 3 runs (64 to 81 atoms): 22 to 648 s each on 16 vCPUs (AMD EPYC, Intel Xeon).", "r²SCAN+rVV10 single point on a slab in our DFT code, with a search for lower electronic states, 2 runs (64 to 81 atoms): 210 to 273 s each on 16 vCPUs (AMD EPYC, Intel Xeon).", "optB88-vdW single point on a slab in our DFT code, with a search for lower electronic states, 2 runs (64 to 81 atoms): 67 to 73 s each on 16 vCPUs (AMD EPYC, Intel Xeon).", "RPBE single point on a slab in our DFT code, with a search for lower electronic states, 2 runs (64 to 81 atoms): 50 to 64 s each on 16 vCPUs (AMD EPYC).", "searches for saddles and their ends with a learned potential, and not DFT (81 atoms): 25 s on one shared H100.", "rev-vdW-DF2 force constants of an adsorbate by finite differences in our DFT code, 3 runs (81 atoms): 717 to 1,603 s each on 16 vCPUs (AMD EPYC, Intel Xeon)."]}